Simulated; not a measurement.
{"formula": "FePdPtAu", "space_group": "P4mm", "property": "Mössbauer parameters", "of": {"nucleus": "197Au"}, "method": {"name": "r²SCAN", "program": "dft", "known_error": "Those of linear gold(I) were 11 to 38% too small, and those of square-planar gold(III) up to 1.9 mm/s off, most of all where the measured one is near zero. These runs use the DFT code's usual PAW data, as the ground state did."}, "notes": ["The hyperfine field rests on the calculated magnetic order, leaves out its orbital and dipolar parts, which can be as large, and isn't given as a value. It has hardly been tested at this nucleus, and may be several times off.", "Spin–orbit coupling is left out, which can move the gradients at and beside Pt and Au. In our tests it moved some heavy elements' by next to nothing, and Bi's in Bi₂Se₃ by over half.", "The gradients are those of the magnetic state, whose order, uneven filling of the orbitals or slight distortion can give a site a gradient or an asymmetry that the structure's symmetry forbids.", "The remaining notes are on the crystal's structure and ground state.", "r²SCAN puts the magnetic metals Cr, Fe and Co too low in energy beside many of their compounds, so one that has been made can seem unstable, most of all where that element is among its competing phases.", "r²SCAN can give a metal moments that are too large, or that the real one lacks, and can choose the wrong order."], "structure": {"cell": {"a": 2.878, "c": 7.334}, "sites": [["Fe", "1a", 0, 0, 0], ["Pd", "1b", 0.5, 0.5, 0.2243], ["Pt", "1b", 0.5, 0.5, 0.7809], ["Au", "1a", 0, 0, 0.4984]], "relaxed_in": "r²SCAN", "starting_structure": "a calculated one from the Alexandria database"}, "values": {"sites": {"Au": {"isomer_shift_mm_per_s": null, "quadrupole_splitting_mm_per_s": 0.23, "Vzz_1e21_V_per_m2": 2.15, "asymmetry": 0, "Vzz_axis": "along c", "contact_hyperfine_field_T": null}}}, "ground_state": {"method": "r²SCAN", "program": "dft", "energy_above_hull_meV_per_atom": 43, "magnetic_order": "ferromagnetic"}, "notes_on_the_results": {"notes": ["The parameters are for atoms at rest. Velocities are for the γ ray of 77.3 keV. The splitting has the sign of eQVzz, for the ground level's tabulated quadrupole moment Q of +547 mb (Stone, IAEA, INDC(NDS)-0833, 2021).", "At Au the isomer shift comes out as +0.14 mm/s.", "At Au the calculation gives a contact hyperfine field of −67.9 T, counted as positive along the crystal's net spin moment.", "By Löwdin's projections in the DFT code, Au's d orbitals hold 9.74 electrons, and dxy + dx²−y² − (dxz + dyz)/2 − dz² is +0.01, with z along the axis of Vzz. These counts move charge from anions to cations, so they compare only between sites with like neighbours, and to about 0.03 electron. A positive imbalance makes Vzz more positive, but uneven p orbitals, which aren't counted, often outweigh it.", "The isomer shift is against a source in Pt, from the density at the nucleus by a straight line that is fitted to the measured shifts of 12 sites. It misses those by nearly a fifth of their range, so the shift isn't given as a value."]}, "run_times": {"this_property": ["r²SCAN single point with electric field gradients (4 atoms, 16,820 k-points, spin-polarised): 2.3 min on 16 vCPUs (Intel Xeon).", "r²SCAN single point with electric field gradients on a coarser k-mesh as a check (4 atoms, 6,272 k-points, spin-polarised): 4.9 min on 4 vCPUs (Intel Xeon).", "r²SCAN single point (4 atoms, 3,468 k-points, spin-polarised): 2.4 min on 4 vCPUs (AMD EPYC).", "Together these used 65 vCPU-minutes."]}}